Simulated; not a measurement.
{"series": "The residual resistivity of silicides with Cl on sites of the other element, about 6 for each 100 of all the crystal's sites", "what_changes": "the host", "about": "These values are gathered from the members' own records, and the series may have further members that aren't given here. A pair of members is compared in the methods that have both. The methods disagree on it if two put it in opposite orders, each by more than any stated margin, and it's otherwise too close to tell if one is within that margin. Signs are counted likewise. A percentage is null where the mean size is within the margin. Agreement between methods doesn't show that they're right.", "quantities": [{"quantity": "the residual resistivity, in µΩ·cm", "methods_and_checks": ["The Kubo–Greenwood formula on plane-wave DFT in VASP, with our own extrapolation from an added scattering rate η to none, in three random supercells of about 200 sites, with their atoms at rest after relaxations by a learned potential and then PBEsol. The cells' scatter leaves a value unsure by several per cent or more, in all the methods alike, so close members' order is unsure. We didn't calculate whether a crystal would hold so much disorder. We compared about 680 of our results with about 3 defects for each 100 sites, in PBEsol, with the dilute limit by another method and program, which they needn't match exactly. In hosts with ample carriers, about 530 defects with no spin gave a median of 0.99 times that limit, with four fifths between 0.78 and 1.22 times, and all between 0.3 and 2.5. Another 70 weak scatterers, whose limit is under 5 µΩ·cm, gave 0.8 to 2.3 times, and 34 that were run with spin 0.2 to 1.9. In semimetals and other hosts with few carriers, 46 gave 0.1 to 3.3 times. That leaves out the cases that we call unresolved and ten whose guests lay in another place, and no larger amount was compared. The functionals share these errors, so their spread is no bound on them. This method narrowly passed its lab check on crystals. r²SCAN (or PBEsol, for three with moments) was off by a factor of 1.32 on average, where our limit for passing is 1.35, against the measured residual resistivities of 21 crystals with 2 to 26% of vacancies or solutes. It gave 0.6 to 1.3 times the measured value, but 3.5 times for one nitride whose perfect crystal is unstable. It put in the right order all ten pairs that differ only in amount, and whose measured values differ by over 20%. None had interstitials or exchanged atoms, and none was of NiAl, TiN, Ru, Mo, Rh or Ir."], "members": [{"member": "CoSi2 (fluorite), with 5.8 for each 100 of all its sites, which is 17% of its Co sites", "note": "In r²SCAN the cells differ so much that the value is over 15% unsure. In the relaxation up to 19 of a cell's atoms on sites moved by over 0.6 Å, so many of its defects may have changed their form, and the name says only how they began. A relaxation stopped early, with forces of up to 0.22 eV/Å and pressures of up to 0.5 GPa.", "r²SCAN": 224.0, "PBEsol": 204.0, "LDA": 199.0}, {"member": "Mo3Si (A15), with 6.2 for each 100 of all its sites, which is 8% of its Mo sites", "note": "In the relaxation up to 14 of a cell's atoms on sites moved by over 0.6 Å, so many of its defects may have changed their form, and the name says only how they began.", "r²SCAN": 88.8, "PBEsol": 86.6, "LDA": 86.2}], "agreement": {"margin": 2.0, "all methods": {"on_each_member's_sign": {"agree": 2, "disagree": 0}, "on_each_pair's_order": {"agree": 1, "disagree": 0}}, "PBEsol against r²SCAN": {"on_each_member's_sign": {"agree": 2, "disagree": 0}, "on_each_pair's_order": {"agree": 1, "disagree": 0}, "mean_difference": -11.1, "mean_absolute_difference_as_percent_of_the_mean_size": 7.1, "mean_absolute_difference_in_changes_between_members_as_percent_of_their_mean_size": 13.2}, "LDA against r²SCAN": {"on_each_member's_sign": {"agree": 2, "disagree": 0}, "on_each_pair's_order": {"agree": 1, "disagree": 0}, "mean_difference": -13.8, "mean_absolute_difference_as_percent_of_the_mean_size": 8.8, "mean_absolute_difference_in_changes_between_members_as_percent_of_their_mean_size": 16.6}}}]}